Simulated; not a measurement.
{"formula": "Bi2O2(SeO4)", "space_group": "Ccce", "property": "surface energy and band edges", "of": {"face": "(1 1 1)", "termination": "O, with 2 Bi at 0.21 Å beneath it as cut"}, "method": {"name": "r²SCAN on a slab, with HSE06 for the band edges that are marked so", "program": "dft", "known_error": "In our tests on ten faces, ionisation energies were on average 0.4 eV off in HSE06 and 0.8 in r²SCAN, and up to 1.1 and 1.7 too low (MgO), and seven faces' affinities 0.3 and 0.4 eV off on average, and up to 0.9 and 1.2; the surface energy is untested."}, "notes": ["The cut breaks 18.8 Bi–O (2.32 to 2.66 Å) bonds per nm², for the two new faces together.", "The slab is bare and stoichiometric. A learned potential (PET-OMat) chose its cut and starting positions, from which r²SCAN relaxed it, with its middle held. A reconstruction may have been missed.", "The remaining notes are on the crystal's structure and ground state.", "With spin–orbit coupling a gap in r²SCAN is usually too narrow, so it needn't be nearer the real one than the gap without."], "caution": "Some of these results are doubtful; see the notes after them.", "structure": {"origin_choice": 2, "cell": {"a": 5.727, "b": 15.221, "c": 5.746}, "sites": [["Bi", "8f", 0, 0.5788, 0.25], ["Se", "4a", 0, 0.25, 0.25], ["O", "8h", 0.25, 0, 0.0116], ["O", "16i", 0.1569, 0.1803, 0.4063]], "relaxed_in": "r²SCAN", "starting_structure": "a guess, made by putting other elements into another crystal's structure, and relaxing or resizing it with learned potentials", "slab": {"atoms": 90, "thickness_A": 19.6, "surface_cell": {"a": 8.11, "b": 8.13, "gamma": 75.6}}}, "values": {"surface_energy_J_per_m2": 0.27, "ionisation_energy_eV": 6.42, "electron_affinity_eV": 3.68, "ionisation_energy_hse06_eV": 6.95, "electron_affinity_hse06_eV": 3.42, "gap_at_face_eV": 2.74, "tensile_surface_stress_averaged_over_directions_N_per_m": 0.2, "outer_atoms_move_out_from_slab_middle_A": {"O": 0.43}}, "ground_state": {"method": "r²SCAN", "program": "dft", "energy_above_hull_meV_per_atom": 9, "magnetic_order": "none"}, "notes_on_the_results": {"notes": ["Relaxing moves O atoms by up to 1.3 Å, so the values are of a face that has rearranged, and may no longer end as it was cut.", "The values leave out spin–orbit coupling, which takes the crystal's gap from 2.74 to 2.26 eV, and can move both band edges.", "The remaining notes are on the crystal's structure and ground state.", "Without spin–orbit coupling, a wide gap in r²SCAN of an oxide of Bi is typically within about 10% of the measured edge of absorption."]}, "run_times": {"this_property": ["The learned potential PET-OMat, first guess at the structure, which DFT may not use (18 atoms): 12 s on 4 vCPUs (AMD EPYC).", "The learned potential PET-OMat, screening and relaxations of candidate slabs, 3 runs (at most 128 atoms): from 2.2 min (1 face) to 12 min (13 faces) on 16 vCPUs, summing to 18 min.", "r²SCAN relaxation in a fixed cell, 6 runs (cell with vacuum): from 33 s (54 atoms, 6 k-points, 8 steps) to 1.8 min (90 atoms, 4 k-points, 9 steps) on 16 vCPUs (Intel Xeon), summing to 5.5 min.", "r²SCAN single point, 8 runs (cell with vacuum): from 20 s (36 atoms, 12 k-points) to 2.6 min (108 atoms, 8 k-points) on 16 vCPUs (Intel Xeon), summing to 7.0 min.", "r²SCAN single point, 4 runs: from 20 s (18 atoms, 60 k-points) to 33 s (36 atoms, 6 k-points, cell with vacuum) on 4 vCPUs (Intel Xeon), summing to 1.8 min.", "r²SCAN single point with band energies, 3 runs (cell with vacuum): from 57 s (54 atoms, 12 k-points, bands at 29 k-points) to 5.5 min (108 atoms, 8 k-points, bands at 18 k-points) on 16 vCPUs (Intel Xeon), summing to 8.4 min.", "r²SCAN single point with band energies (18 atoms, 36 k-points, bands at 1 k-point): 10 s on 4 vCPUs (Intel Xeon).", "HSE06 single point with band energies (18 atoms, 36 k-points, bands at 3 k-points): 31 s on 16 vCPUs (Intel Xeon).", "HSE06 single point, 3 runs (cell with vacuum): from 89 s (54 atoms, 4 k-points) to 4.3 min (72 atoms, 3 k-points) on 16 vCPUs (Intel Xeon), summing to 7.6 min.", "Together these used 13 vCPU-hours.", "These runs were for 3 cuts of its faces together."]}}